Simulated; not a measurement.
{"material": "amorphous SiO₂/largely crystalline HfO₂ with an oxide layer of 50% Al and 50% Hg", "family": "dipole layers between amorphous silica and largely crystalline hafnia", "design": {"dopant": "Hg", "codopant": "Al", "share": 50}, "added_cations_1e14_per_cm2": {"Al": 3.63, "Hg": 3.63}, "method": "Learned potentials made this structure. NEP89 quenched the two films, and PET-MAD relaxed them, and then, with every mass set to 25 u, melted the middle of the stack at 5000 K, held it at 3200 K for 4.5 ps, cooled it to 1400 K in 9 ps and then to 100 K, and relaxed it. r²SCAN at 500 eV (PAW, Γ point, dipole correction) then relaxed it for up to 12 steps, towards 0.12 eV/Å. Atoms tagged 0 stayed where the potentials put them, and those tagged 2 moved as one body. The undoped stacks' and crystalline oxides' values were calculated beforehand in the DFT code, with the same PAW files. A threshold shift is the vacuum step of a blank, which is the same stack with a layer of HfO₂, less this stack's.", "check_against_measurements": "This method missed its check: for six elements, differences between mean shifts were 0.32 V off, where 0.25 was allowed and predicting no change gives 0.44. That supports a large change's direction, and not its size. The other quantities are unchecked. Measured with Al alone, in other stacks: +40 mV for each 10¹⁴/cm² (Suarez-Segovia et al., IEEE Electron Device Letters), and +0.12 V for 0.56 nm of its oxide (Zheng et al., IEEE Transactions on Electron Devices, 2022). No measured shift was compared for Hg.", "limits": "There is no silicon channel, gate metal or fixed charge, and the layer was put at the interface by hand. The potentials have no explicit long-range electrostatics. PET-MAD's energies favour large dipoles more than r²SCAN's do, so it probably exaggerates differences between layers. The slab's free faces can set its gap. The melt's height is fixed by an assumed volume for each oxide, which the added thickness mostly repeats.", "note": "This is one small glass. Its step scatters from glass to glass by 0.6 to 1.2 V, depending on the layer, so only the mean of many is a prediction. A state's shares are as the DFT code divides it among the atoms, and another division would give other shares.", "zero_of_the_shifts": "The blank only adds HfO₂ to HfO₂, which should shift nothing, yet its vacuum step lies 0.26 ± 0.05 V from that of the stack with no layer, for an unknown cause. So the zero of these shifts is unsure by about that much, and those from the blank were mostly more negative than the measured ones.", "threshold_shift_of_all_cells_V": {"mean": -0.323, "standard_error": 0.075, "cells": 103, "mean_from_the_stack_with_no_layer": -0.052}, "r2SCAN": {"vacuum_step_hafnia_less_silica_eV": -1.415, "slab_gap_eV": 2.281, "highest_filled_state_shares": {"O": 0.95, "Si": 0.01, "Hf": 0.02, "Al": 0.01, "Hg": 0.02}, "lowest_empty_state_shares": {"O": 0.47, "Si": 0.01, "Hf": 0.04, "Al": 0.02, "Hg": 0.46}, "threshold_shift_V": 0.001, "largest_force_left_eV_per_angstrom": 0.204, "dopants": {"Al": {"effective_coordination_number": 3.63, "oxygen_bond_angstrom": 1.733, "share_of_its_oxygens_on_Si": 0.46, "share_of_its_oxygens_on_Hf": 0.38}, "Hg": {"effective_coordination_number": 2.35, "oxygen_bond_angstrom": 2.117, "share_of_its_oxygens_on_Si": 0.5, "share_of_its_oxygens_on_Hf": 0.5}}, "Si_O_Si_bridges": 42, "oxygens_on_one_Si": 12, "O_O_bonds": 0}, "structure_from_the_learned_potentials": {"cell_angstrom": [10.5, 10.5, 29.0], "elements": "O O O O O Si Si O Si Si Si O Si Si O O O Si O Si Si O O Si Si Si O O O O O Si O O O O O O O O Si O O O Si O O O O O O O O Si O O O Si Si O Si Si Si O Si O Si O O O O O Hf O O O Hf O Hf O O O O O O O Hf O O O Hf Hf O O O O Hf O O O O O O Hf Hf O Hf O Hf O O Hf O O Hf Hf O O Hf O Hf O Hf O Hf O Hf O O Hf O Hf O O Hf O O O O O O O Hf Hf Al Hg O Hg O O O O O O Hg O Al Hg Al Al O O", "tags": "101011000000111100101101001100010011001110100001010111001011010010110110211222221212112212212221212111111112222111222112211211122212121221211211111111111111111111", "positions_angstrom": [[9.834, 7.327, 10.757], [6.463, 9.793, 5.423], [5.976, 4.745, 12.741], [7.145, 3.904, 5.804], [4.259, 7.98, 17.673], [9.32, 0.78, 9.187], [5.062, 9.721, 6.261], [4.737, 3.018, 6.347], [2.286, 0.317, 6.34], [1.471, 7.931, 7.609], [6.609, 5.971, 8.696], [3.157, 4.156, 8.077], [2.094, 5.117, 12.068], [9.661, 5.89, 11.484], [1.237, 8.154, 9.188], [2.821, 6.112, 13.037], [5.326, 6.929, 8.321], [5.747, 4.28, 6.538], [0.41, 9.391, 16.155], [3.699, 2.698, 7.536], [0.246, 8.629, 10.368], [3.613, 2.29, 15.073], [3.79, 0.089, 5.704], [2.767, 2.31, 16.44], [8.681, 3.822, 6.371], [6.807, 9.943, 8.69], [9.876, 9.945, 9.94], [2.054, 0.903, 12.204], [4.597, 8.189, 6.151], [6.177, 4.528, 8.089], [0.676, 4.201, 8.715], [5.032, 2.625, 10.173], [8.748, 3.639, 7.991], [8.982, 10.395, 5.484], [9.24, 4.741, 10.412], [6.449, 9.073, 9.949], [1.889, 9.407, 7.052], [8.011, 6.479, 7.975], [9.752, 2.178, 9.903], [7.683, 0.751, 9.132], [2.143, 4.14, 9.364], [4.516, 2.015, 8.755], [4.297, 1.8, 11.38], [9.978, 0.842, 7.7], [9.97, 1.032, 6.084], [5.452, 10.163, 7.8], [8.366, 7.775, 5.661], [6.572, 3.027, 10.63], [2.732, 6.909, 7.357], [9.56, 8.096, 14.28], [0.962, 0.732, 5.476], [8.615, 10.454, 15.07], [1.169, 8.988, 11.63], [9.936, 9.564, 14.856], [9.45, 2.54, 5.724], [2.49, 1.681, 7.214], [4.559, 4.2, 10.448], [7.912, 9.303, 6.002], [1.591, 9.98, 12.832], [2.739, 9.162, 13.675], [9.066, 6.73, 6.715], [6.023, 4.543, 11.155], [4.341, 6.862, 7.012], [4.889, 5.607, 6.107], [2.715, 2.205, 11.585], [9.337, 5.275, 6.034], [9.732, 3.683, 9.275], [8.646, 6.02, 12.765], [0.046, 7.358, 7.045], [2.243, 5.328, 10.454], [6.685, 5.823, 10.329], [7.828, 9.237, 7.635], [9.704, 9.39, 22.037], [5.045, 0.826, 18.168], [6.71, 7.458, 18.055], [0.317, 0.64, 21.758], [7.036, 7.64, 23.128], [5.885, 2.39, 23.568], [4.445, 2.388, 22.048], [3.076, 9.381, 23.51], [7.036, 9.44, 19.852], [0.632, 5.89, 23.573], [5.855, 9.672, 16.075], [5.885, 5.893, 23.568], [6.36, 4.495, 18.73], [9.494, 2.443, 19.966], [7.037, 4.14, 23.133], [3.075, 5.885, 23.521], [4.357, 9.406, 19.892], [0.318, 4.138, 21.761], [9.702, 2.39, 22.04], [3.134, 7.771, 19.298], [3.039, 0.638, 21.562], [5.565, 4.138, 21.752], [3.076, 2.38, 23.526], [3.829, 5.874, 19.817], [9.703, 5.89, 22.036], [2.739, 0.79, 17.098], [0.633, 2.387, 23.577], [1.232, 2.782, 16.484], [7.193, 2.175, 18.999], [1.998, 9.63, 19.135], [4.531, 7.964, 11.922], [5.709, 2.864, 17.703], [0.006, 5.905, 17.927], [9.298, 4.074, 17.817], [0.324, 9.235, 18.09], [5.566, 7.636, 21.742], [4.448, 5.886, 22.047], [3.042, 7.626, 21.562], [8.324, 2.394, 23.505], [8.161, 7.763, 19.397], [4.338, 2.504, 19.962], [1.195, 4.537, 18.87], [1.785, 7.635, 23.147], [1.783, 4.135, 23.153], [8.293, 4.14, 21.549], [1.384, 7.301, 18.485], [5.686, 6.69, 16.277], [8.292, 0.644, 21.548], [7.033, 0.641, 23.131], [9.116, 5.894, 19.809], [3.303, 0.726, 19.244], [8.324, 9.391, 23.498], [3.03, 4.021, 19.453], [1.859, 2.171, 19.405], [8.368, 0.573, 19.381], [3.04, 4.128, 21.569], [0.634, 9.388, 23.575], [4.45, 9.386, 22.039], [7.257, 8.52, 12.632], [1.785, 0.636, 23.149], [10.081, 0.711, 18.164], [0.321, 7.641, 21.753], [8.084, 4.006, 19.459], [5.885, 9.39, 23.561], [8.325, 5.894, 23.5], [9.44, 7.678, 17.844], [8.295, 7.638, 21.546], [9.593, 9.295, 19.872], [7.651, 10.292, 17.667], [5.563, 0.64, 21.746], [0.288, 2.612, 18.234], [5.789, 9.402, 18.204], [6.064, 8.432, 11.47], [7.798, 4.055, 15.425], [2.487, 3.56, 12.488], [9.909, 5.541, 14.537], [0.592, 5.682, 16.12], [5.644, 4.654, 16.252], [2.18, 2.676, 10.118], [0.353, 10.355, 13.764], [7.24, 6.767, 15.117], [0.477, 5.311, 12.273], [4.725, 3.691, 14.029], [6.746, 2.04, 16.144], [3.685, 7.594, 13.36], [3.709, 9.804, 15.608], [8.017, 7.489, 13.719], [7.248, 0.313, 16.027], [4.416, 7.341, 14.937], [3.62, 3.282, 17.543]]}, "structure_after_r2SCAN": {"cell_angstrom": [10.5, 10.5, 29.0], "elements": "O O O O O Si Si O Si Si Si O Si Si O O O Si O Si Si O O Si Si Si O O O O O Si O O O O O O O O Si O O O Si O O O O O O O O Si O O O Si Si O Si Si Si O Si O Si O O O O O Hf O O O Hf O Hf O O O O O O O Hf O O O Hf Hf O O O O Hf O O O O O O Hf Hf O Hf O Hf O O Hf O O Hf Hf O O Hf O Hf O Hf O Hf O Hf O O Hf O Hf O O Hf O O O O O O O Hf Hf Al Hg O Hg O O O O O O Hg O Al Hg Al Al O O", "tags": "101011000000111100101101001100010011001110100001010111001011010010110110211222221212112212212221212111111112222111222112211211122212121221211211111111111111111111", "positions_angstrom": [[9.806, 7.36, 10.741], [6.463, 9.793, 5.423], [6.024, 4.809, 12.716], [7.145, 3.904, 5.804], [4.251, 8.332, 17.506], [9.307, 0.795, 9.177], [5.062, 9.721, 6.261], [4.737, 3.018, 6.347], [2.286, 0.317, 6.34], [1.471, 7.931, 7.609], [6.609, 5.971, 8.696], [3.157, 4.156, 8.077], [2.156, 5.187, 12.006], [9.683, 5.915, 11.448], [1.231, 8.152, 9.183], [2.852, 6.201, 12.994], [5.326, 6.929, 8.321], [5.747, 4.28, 6.538], [0.268, 9.839, 15.983], [3.699, 2.698, 7.536], [0.232, 8.648, 10.336], [3.573, 2.468, 15.0], [3.79, 0.089, 5.704], [2.671, 2.598, 16.34], [8.681, 3.822, 6.371], [6.807, 9.943, 8.69], [9.857, 9.957, 9.929], [2.047, 0.974, 12.197], [4.597, 8.189, 6.151], [6.177, 4.528, 8.089], [0.676, 4.201, 8.715], [5.046, 2.638, 10.165], [8.748, 3.639, 7.991], [8.982, 10.395, 5.484], [9.236, 4.754, 10.411], [6.484, 9.071, 9.96], [1.889, 9.407, 7.052], [8.011, 6.479, 7.975], [9.749, 2.186, 9.907], [7.671, 0.766, 9.117], [2.145, 4.161, 9.344], [4.516, 2.015, 8.755], [4.302, 1.829, 11.378], [9.978, 0.842, 7.7], [9.97, 1.032, 6.084], [5.452, 10.163, 7.8], [8.366, 7.775, 5.661], [6.589, 3.027, 10.631], [2.732, 6.909, 7.357], [9.292, 8.377, 14.349], [0.962, 0.732, 5.476], [8.502, 10.905, 14.856], [1.173, 9.008, 11.588], [9.743, 9.889, 14.723], [9.45, 2.54, 5.724], [2.49, 1.681, 7.214], [4.586, 4.218, 10.45], [7.912, 9.303, 6.002], [1.479, 10.068, 12.759], [2.567, 9.272, 13.71], [9.066, 6.73, 6.715], [6.058, 4.546, 11.135], [4.341, 6.862, 7.012], [4.889, 5.607, 6.107], [2.732, 2.259, 11.574], [9.337, 5.275, 6.034], [9.729, 3.686, 9.272], [8.779, 6.068, 12.822], [0.046, 7.358, 7.045], [2.31, 5.377, 10.396], [6.708, 5.827, 10.323], [7.828, 9.237, 7.635], [9.692, 9.843, 21.854], [4.989, 1.265, 18.016], [6.724, 7.93, 17.808], [0.304, 1.093, 21.575], [7.023, 8.092, 22.945], [5.872, 2.843, 23.384], [4.432, 2.841, 21.865], [3.064, 9.834, 23.327], [7.003, 9.884, 19.642], [0.62, 6.343, 23.39], [5.775, 10.265, 15.892], [5.872, 6.346, 23.384], [6.341, 4.99, 18.595], [9.46, 2.903, 19.777], [7.024, 4.594, 22.95], [3.062, 6.338, 23.338], [4.344, 9.837, 19.688], [0.305, 4.591, 21.578], [9.689, 2.843, 21.857], [3.1, 8.209, 19.152], [3.026, 1.091, 21.379], [5.552, 4.591, 21.568], [3.063, 2.833, 23.343], [3.792, 6.306, 19.625], [9.69, 6.343, 21.853], [2.6, 1.114, 17.036], [0.62, 2.84, 23.394], [1.157, 3.136, 16.284], [7.139, 2.642, 18.894], [1.951, 10.042, 19.073], [4.312, 8.242, 11.81], [5.575, 3.312, 17.715], [-0.014, 6.371, 17.78], [9.262, 4.526, 17.605], [0.314, 9.704, 17.929], [5.553, 8.089, 21.559], [4.435, 6.339, 21.864], [3.03, 8.079, 21.379], [8.311, 2.847, 23.322], [8.147, 8.222, 19.214], [4.342, 2.995, 19.745], [1.112, 4.975, 18.737], [1.772, 8.088, 22.964], [1.77, 4.588, 22.97], [8.28, 4.593, 21.365], [1.374, 7.75, 18.298], [5.526, 6.968, 16.307], [8.28, 1.097, 21.365], [7.02, 1.094, 22.948], [9.107, 6.348, 19.618], [3.229, 1.158, 19.086], [8.311, 9.844, 23.315], [2.936, 4.47, 19.31], [1.792, 2.619, 19.301], [8.329, 1.036, 19.207], [3.027, 4.581, 21.386], [0.621, 9.841, 23.391], [4.437, 9.839, 21.856], [7.008, 8.328, 12.667], [1.772, 1.089, 22.966], [10.038, 1.158, 18.004], [0.308, 8.094, 21.57], [8.077, 4.47, 19.283], [5.872, 9.843, 23.378], [8.312, 6.347, 23.317], [9.432, 8.139, 17.678], [8.282, 8.091, 21.362], [9.56, 9.749, 19.682], [7.584, 10.798, 17.48], [5.55, 1.093, 21.563], [0.252, 3.053, 18.075], [5.742, 9.85, 18.019], [5.912, 8.483, 11.433], [7.498, 4.506, 15.416], [2.531, 3.636, 12.454], [10.251, 5.881, 14.426], [0.793, 6.097, 16.047], [5.242, 5.029, 16.28], [2.186, 2.712, 10.115], [0.14, 10.485, 13.501], [7.29, 6.589, 15.142], [0.538, 5.36, 12.183], [4.706, 3.851, 13.989], [6.763, 2.612, 16.032], [3.615, 7.758, 13.29], [3.82, 10.243, 15.177], [7.961, 7.466, 13.723], [7.203, 0.849, 15.865], [4.546, 7.606, 14.767], [3.473, 3.598, 17.43]]}, "run_times": ["melt and quench of 2 cells with the learned potential PET-MAD, 64 runs (162 atoms): 2,296 to 6,358 s each on 4 vCPUs (AMD EPYC, Intel Xeon).", "r²SCAN relaxation, 126 runs (162 atoms): 115 to 1,462 s each on 16 vCPUs (AMD EPYC, Intel Xeon).", "HSE06 single point, 4 runs (162 atoms): 617 to 666 s each on 16 vCPUs (AMD EPYC)."]}